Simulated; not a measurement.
{"formula": "TiTa2B2", "space_group": "P4/mbm", "property": "Bader charges", "method": {"name": "r²SCAN, with Bader's analysis of the density", "program": "our DFT code", "known_error": "In our tests on over 100 crystals, our DFT code's and VASP's mean charges of an element differed by 0.01 e in the median, and by about 0.3 e at most, in perchlorates, where our DFT code's match a calculation with all the electrons."}, "notes": ["A Bader charge is not an oxidation state: in a salt it's usually smaller, and in an alloy it also counts how the atoms share the space.", "Our own script averages the atoms' charges, and gives any maximum of the density on a bond between two like atoms of a non-metal or metalloid to those atoms.", "Electrons between the atoms, as in an electride, count as an atom's unless the density has a maximum there.", "The values leave out spin–orbit coupling."], "values": {"mean_charges_e": {"Ti": 1.14, "Ta": 0.9, "B": -1.46}, "mean_basin_volumes_Å3": {"Ti": 9.7, "Ta": 14.3, "B": 11.2}}, "structure": {"cell": {"a": 6.112, "c": 3.253}, "sites": [["Ti", "2a", 0, 0, 0], ["Ta", "4h", 0.1786, 0.6786, 0.5], ["B", "4g", 0.3925, 0.8925, 0]], "relaxed_in": "r²SCAN", "starting_structure": "a calculated one from the Open Quantum Materials Database"}, "ground_state": {"method": "r²SCAN", "program": "our DFT code", "energy_above_hull_meV_per_atom": 2, "magnetic_order": "none"}, "run_times": {"this_property": ["Our DFT code, r²SCAN single point with Bader charges (10 atoms, 704 k-points): 34 s on 4 vCPUs (AMD EPYC)."]}}